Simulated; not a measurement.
{"formula": "BaSi2TeO8", "space_group": "C2/m", "property": "effective masses", "method": {"name": "r²SCAN without spin–orbit coupling or phonons, as the bare bands' conductivity masses, averaged over each edge's carriers at 300 K", "program": "The DFT code and BoltzTraP2 26.3.1", "known_error": "In our tests against HSE06 with spin–orbit coupling, r²SCAN's mean masses were 8% off for the electrons of 12 semiconductors and 13% off for the holes of nine, which were mostly too light."}, "notes": ["A carrier's mass is the harmonic mean over directions.", "The distance to the next band is the least at one k-point, among the states within 0.1 eV of the edge.", "Coordinates of k are in the reciprocal axes of the conventional cell.", "The remaining notes are on the crystal's structure and ground state.", "The gap in r²SCAN is typically 20 to 30% too narrow, by our tests."], "structure": {"cell": {"a": 8.085, "b": 5.261, "c": 7.992, "beta": 93.94}, "sites": [["Ba", "2a", 0, 0, 0], ["Si", "4i", 0.3669, 0, 0.7025], ["Te", "2c", 0, 0, 0.5], ["O", "4i", 0.2318, 0, 0.5405], ["O", "4i", 0.3119, 0, 0.8867], ["O", "8j", 0.0153, 0.2472, 0.3259]], "relaxed_in": "r²SCAN", "starting_structure": "a calculated one from the Alexandria database"}, "values": {"electron_mass_mₑ": 0.98, "electron_masses_by_direction_mₑ": {"along b": 0.6, "at 12° from [10−1]": 1.2, "at 11° from [101]": 1.7}, "electron_density_of_states_mass_mₑ": 0.99, "effective_density_of_conduction_states_at_300_K_per_cm3": 2.5e+19, "conduction_bottom_at": "Γ", "distance_to_the_next_conduction_band_eV": 3.07, "hole_mass_mₑ": 2.6, "hole_masses_by_direction_mₑ": {"at 16° from [10−1]": 1.4, "along b": 2.5, "at 15° from [101]": 26}, "hole_density_of_states_mass_mₑ": 4.1, "effective_density_of_valence_states_at_300_K_per_cm3": 2.1e+20, "valence_top_at": "zone-boundary point k = (1, 0, 0)", "distance_to_the_next_valence_band_eV": 0.09}, "ground_state": {"method": "r²SCAN", "program": "dft", "energy_above_hull_meV_per_atom": 68, "magnetic_order": "none"}, "run_times": {"this_property": ["r²SCAN single point with band energies, 5 runs (12 atoms, 63 k-points): from 6 s (bands at 95 k-points) to 16 s (bands at 320 k-points) on 16 vCPUs (AMD EPYC), summing to 59 s.", "BoltzTraP2, band interpolation and Boltzmann transport (12 atoms, 4 bands, 598 irreducible k-points): 8 s on 4 vCPUs (AMD EPYC).", "Together these used 16 vCPU-minutes."]}}